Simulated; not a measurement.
{"formula": "HfZr2CoCu2Al3", "space_group": "Amm2", "property": "Bader charges", "method": {"name": "r²SCAN, with Bader's analysis of the density", "program": "our DFT code", "known_error": "In our tests on over 100 crystals, our DFT code's and VASP's mean charges of an element differed by 0.01 e in the median, and by about 0.3 e at most, in perchlorates, where our DFT code's match a calculation with all the electrons."}, "notes": ["Sites are numbered by element in the order of the structure's list, and are given only where an element's atoms differ by 0.05 e or more.", "A Bader charge is not an oxidation state: in a salt it's usually smaller, and in an alloy it also counts how the atoms share the space.", "Our own script averages the atoms' charges, and gives any maximum of the density on a bond between two like atoms of a non-metal or metalloid to those atoms.", "Electrons between the atoms, as in an electride, count as an atom's unless the density has a maximum there.", "The values leave out spin–orbit coupling.", "The remaining notes are on the crystal's structure and ground state.", "r²SCAN puts the magnetic metals Cr, Fe and Co too low in energy beside many of their compounds, so one that has been made can seem unstable, most of all where that element is among its competing phases."], "values": {"mean_charges_e": {"Hf": 1.45, "Zr": 1.46, "Co": -3.22, "Cu": -2.23, "Al": 1.1}, "charges_of_unlike_sites_e": {"Al1": 1.06, "Al2": 1.12}, "mean_basin_volumes_Å3": {"Hf": 15.1, "Zr": 14.8, "Co": 24.9, "Cu": 22.2, "Al": 10.2}}, "structure": {"cell": {"a": 4.023, "b": 11.11, "c": 6.475}, "sites": [["Hf", "2a", 0, 0, 0], ["Zr", "4d", 0, 0.2028, 0.3921], ["Co", "2a", 0, 0, 0.6004], ["Cu", "4e", 0.5, 0.1647, 0.0946], ["Al", "2b", 0.5, 0, 0.355], ["Al", "4e", 0.5, 0.1209, 0.7162]], "relaxed_in": "r²SCAN", "starting_structure": "a calculated one from the Open Quantum Materials Database"}, "ground_state": {"method": "r²SCAN", "program": "our DFT code", "energy_above_hull_meV_per_atom": 4, "magnetic_order": "none"}, "run_times": {"this_property": ["Our DFT code, r²SCAN single point with Bader charges (9 atoms, 576 k-points): 55 s on 4 vCPUs (Intel Xeon)."]}}